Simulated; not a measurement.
{"series": "Binding of C₂H₂N₃⁻, to give Au(I) with n × 1,2,4-triazole, at a net charge of +1 − n", "what_changes": "the number of ligands, n", "about": "These values are gathered from the members' own records, and the series may have further members that aren't given here. A pair of members is compared in the methods that have both. The methods disagree on it if two put it in opposite orders, each by more than any stated margin, and it's otherwise too close to tell if one is within that margin. Signs are counted likewise. A percentage is null where the mean size is within the margin. Agreement between methods doesn't show that they're right.", "quantities": [{"quantity": "log₁₀ K of binding, with 12 outer waters", "methods_and_checks": ["Single points in def2-TZVPD and SMD water, with any CCSD(T) in a local approximation (DLPNO) and near its basis limit, on B3LYP-D4's structures and vibrations of the lowest forms that a learned potential proposed, at 25 °C. Any CCSD(T) has ωB97M-V's outer waters. All methods share their arrangements, which scatter by about 6 kJ/mol a solute, so small differences between members may be chance. Against 553 binding constants that were measured, or follow from measured constants, ωB97M-V's values with 12 outer waters were 2.5 powers of ten off on average (50% of their mean size), with a mean error of +1.8. The other methods' average misses were: PBE0-D3(BJ) 3.3, r²SCAN-D4 2.9, CCSD(T) 2.5 (on 131). Between like-charged cases that differ only in the ion or the ligand, the 2741 changes were off by 67% of their measured mean size, and 92% of the 1754 of a power of ten or more had the right sign. Within one oxidation state, the 2708 changes were off by 67% of their measured mean size, and 92% of the 1736 of a power of ten or more had the right sign. The check of ωB97M-V, whose marks were 2 powers of ten, 50% and 85%, was missed."], "members": [{"member": "n = 1", "note": "[Au(H₂O)₂]⁺ + C₂H₂N₃⁻ ⇌ [Au(C₂H₃N₃)(OH)] + H₂O.", "ωB97M-V": 12.6, "PBE0-D3(BJ)": 13.2, "r²SCAN-D4": 13.0, "CCSD(T)": 15.0}, {"member": "n = 2", "note": "[Au(C₂H₃N₃)(OH)] + C₂H₂N₃⁻ ⇌ [Au(C₂H₂N₃)₂]⁻ + H₂O.", "ωB97M-V": 12.8, "PBE0-D3(BJ)": 13.0, "r²SCAN-D4": 12.2, "CCSD(T)": 13.5}], "agreement": {"margin": 0.5, "all methods": {"on_each_member's_sign": {"agree": 2, "disagree": 0}, "on_each_pair's_order": {"agree": 0, "disagree": 0, "too_close_to_tell": 1}}, "PBE0-D3(BJ) against ωB97M-V": {"on_each_member's_sign": {"agree": 2, "disagree": 0}, "on_each_pair's_order": {"agree": 0, "disagree": 0, "too_close_to_tell": 1}, "mean_difference": 0.4, "mean_absolute_difference_as_percent_of_the_mean_size": 3.1, "mean_absolute_difference_in_changes_between_members_as_percent_of_their_mean_size": null}, "r²SCAN-D4 against ωB97M-V": {"on_each_member's_sign": {"agree": 2, "disagree": 0}, "on_each_pair's_order": {"agree": 0, "disagree": 0, "too_close_to_tell": 1}, "mean_difference": -0.1, "mean_absolute_difference_as_percent_of_the_mean_size": 3.9, "mean_absolute_difference_in_changes_between_members_as_percent_of_their_mean_size": null}, "CCSD(T) against ωB97M-V": {"on_each_member's_sign": {"agree": 2, "disagree": 0}, "on_each_pair's_order": {"agree": 0, "disagree": 0, "too_close_to_tell": 1}, "mean_difference": 1.55, "mean_absolute_difference_as_percent_of_the_mean_size": 12.2, "mean_absolute_difference_in_changes_between_members_as_percent_of_their_mean_size": null}}}, {"quantity": "log₁₀ K of binding, with no outer waters", "methods_and_checks": ["Single points in def2-TZVPD and SMD water, with any CCSD(T) in a local approximation (DLPNO) and near its basis limit, on B3LYP-D4's structures and vibrations of the lowest forms that a learned potential proposed, at 25 °C. Each species' form was chosen by ωB97M-V, allowing for outer waters, and so needn't be its lowest without them, or in another method. Against 553 binding constants that were measured, or follow from measured constants, ωB97M-V's values with no outer waters were 9.3 powers of ten off on average (185% of their mean size), with a mean error of +9.3. The other methods' average misses were: PBE0-D3(BJ) 10.0, r²SCAN-D4 10.1, LC-ωPBE-D3(BJ) 10.4, CCSD(T) 9.1 (on 188). Between like-charged cases that differ only in the ion or the ligand, the 2741 changes were off by 121% of their measured mean size, and 93% of the 1754 of a power of ten or more had the right sign. Within one oxidation state, the 2708 changes were off by 120% of their measured mean size, and 93% of the 1736 of a power of ten or more had the right sign. The check of ωB97M-V, whose marks were 2 powers of ten, 50% and 85%, was missed."], "members": [{"member": "n = 1", "note": "[Au(H₂O)₂]⁺ + C₂H₂N₃⁻ ⇌ [Au(C₂H₃N₃)(OH)] + H₂O.", "ωB97M-V": 19.9, "PBE0-D3(BJ)": 23.0, "r²SCAN-D4": 23.9, "LC-ωPBE-D3(BJ)": 22.5, "CCSD(T)": 22.3}, {"member": "n = 2", "note": "[Au(C₂H₃N₃)(OH)] + C₂H₂N₃⁻ ⇌ [Au(C₂H₂N₃)₂]⁻ + H₂O.", "ωB97M-V": 14.7, "PBE0-D3(BJ)": 15.2, "r²SCAN-D4": 14.6, "LC-ωPBE-D3(BJ)": 14.9, "CCSD(T)": 15.4}], "agreement": {"margin": 0.5, "all methods": {"on_each_member's_sign": {"agree": 2, "disagree": 0}, "on_each_pair's_order": {"agree": 1, "disagree": 0}}, "PBE0-D3(BJ) against ωB97M-V": {"on_each_member's_sign": {"agree": 2, "disagree": 0}, "on_each_pair's_order": {"agree": 1, "disagree": 0}, "mean_difference": 1.8, "mean_absolute_difference_as_percent_of_the_mean_size": 10.4, "mean_absolute_difference_in_changes_between_members_as_percent_of_their_mean_size": 50.0}, "r²SCAN-D4 against ωB97M-V": {"on_each_member's_sign": {"agree": 2, "disagree": 0}, "on_each_pair's_order": {"agree": 1, "disagree": 0}, "mean_difference": 1.95, "mean_absolute_difference_as_percent_of_the_mean_size": 11.8, "mean_absolute_difference_in_changes_between_members_as_percent_of_their_mean_size": 78.8}, "LC-ωPBE-D3(BJ) against ωB97M-V": {"on_each_member's_sign": {"agree": 2, "disagree": 0}, "on_each_pair's_order": {"agree": 1, "disagree": 0}, "mean_difference": 1.4, "mean_absolute_difference_as_percent_of_the_mean_size": 8.1, "mean_absolute_difference_in_changes_between_members_as_percent_of_their_mean_size": 46.2}, "CCSD(T) against ωB97M-V": {"on_each_member's_sign": {"agree": 2, "disagree": 0}, "on_each_pair's_order": {"agree": 1, "disagree": 0}, "mean_difference": 1.55, "mean_absolute_difference_as_percent_of_the_mean_size": 9.0, "mean_absolute_difference_in_changes_between_members_as_percent_of_their_mean_size": 32.7}}}, {"quantity": "the product's shortest bond from the centre to that ligand, in Å", "methods_and_checks": ["B3LYP-D4 in C-PCM water, with no outer waters. Each species' form was chosen by ωB97M-V, allowing for outer waters, and so needn't be its lowest without them, or in another method."], "members": [{"member": "n = 1", "note": "In [Au(C₂H₃N₃)(OH)].", "B3LYP-D4": 2.027}, {"member": "n = 2", "note": "In [Au(C₂H₂N₃)₂]⁻.", "B3LYP-D4": 2.022}]}]}